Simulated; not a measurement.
{"formula": "Zr3Ru5B2", "space_group": "P4/mbm", "property": "electric field gradients and quadrupole couplings", "method": {"name": "r²SCAN", "program": "dft", "known_error": "In our tests on 74 crystals, 83 quadrupole couplings of various elements lay typically 10% from the measured ones, and within 25% four times in five, though small ones can be far off."}, "notes": ["The gradients are for atoms at rest. Vzz is the tensor's principal value of largest size. A coupling is the size of eQVzz/h, for the isotope's tabulated quadrupole moment Q (Stone, IAEA, INDC(NDS)-0833, 2021). A site's number counts its element's sites in the structure's order."], "caution": "Some of these results are doubtful; see the notes after them.", "structure": {"cell": {"a": 9.499, "c": 3.128}, "sites": [["Zr", "2a", 0, 0, 0], ["Zr", "4g", 0.1748, 0.6748, 0], ["Ru", "2c", 0, 0.5, 0.5], ["Ru", "8j", 0.0728, 0.2211, 0.5], ["B", "4g", 0.3783, 0.8783, 0]], "relaxed_in": "r²SCAN", "starting_structure": "a calculated one from the Alexandria database"}, "values": {"sites": {"Zr1": {"Vzz_1e21_V_per_m2": -0.38, "asymmetry": 0.0, "isotope": "91Zr", "quadrupole_coupling_size_MHz": 1.61, "highest_NQR_line_MHz": 0.483}, "Zr2": {"Vzz_1e21_V_per_m2": 4.4, "asymmetry": 0.23, "isotope": "91Zr", "quadrupole_coupling_size_MHz": 18.7, "highest_NQR_line_MHz": 5.56}, "Ru1": {"Vzz_1e21_V_per_m2": -9.54, "asymmetry": 0.12, "isotope": "101Ru", "quadrupole_coupling_size_MHz": 106, "highest_NQR_line_MHz": 31.8}, "Ru2": {"Vzz_1e21_V_per_m2": 1.12, "asymmetry": 0.74, "isotope": "101Ru", "quadrupole_coupling_size_MHz": 12.4, "highest_NQR_line_MHz": 3.43}, "B": {"Vzz_1e21_V_per_m2": 0.09, "asymmetry": 0.61, "Vzz_axis": "at right angles to c", "isotope": "11B", "quadrupole_coupling_size_MHz": 0.084, "highest_NQR_line_MHz": 0.044}}}, "ground_state": {"method": "r²SCAN", "program": "dft", "energy_above_hull_meV_per_atom": 0, "magnetic_order": "none"}, "notes_on_the_results": {"notes": ["By Löwdin's projections, B's p orbital along the axis of Vzz holds 0.87 electrons, and the two across it 0.86 each on average. These counts move charge from anions to cations, so they compare only between sites with like neighbours, and to about 0.03 electron. In our tests an imbalance of under 0.2 electron followed the gradient poorly.", "At Zr1, Zr2, Ru1 and Ru2, a coarser mesh of k-points may change the gradient by up to a quarter, or by 0.04 × 10²¹ V/m² where it is small."]}, "run_times": {"this_property": ["r²SCAN single point with electric field gradients, 2 runs (20 atoms): 12 s (324 k-points) and 13 s (640 k-points) on 16 vCPUs (AMD EPYC).", "r²SCAN single point (20 atoms, 324 k-points): 19 s on 16 vCPUs (AMD EPYC).", "Together these used 12 vCPU-minutes."]}}